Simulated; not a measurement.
{"formula": "Ti3NbC4", "space_group": "Cmmm", "property": "optical response and colour of a metal", "method": {"name": "r²SCAN", "program": "dft", "known_error": "In our tests on 21 metals, its reflectance near 633 nm missed the measured one by 4 percentage points in the median, but by 19 to 28 in copper, TiN and AuAl₂, and in an earlier test by 38 in VN."}, "notes": ["The spectrum is that of independent particles, without local fields or spin–orbit coupling. The free electrons' damping isn't calculated, but taken as 0.1 eV. The transitions between bands are smeared by 0.1 eV, and their lifetimes, which would smooth peaks and dips, are left out.", "A reflectance is a flat surface's at normal incidence, and the colour is that of its mirror reflection in daylight. They and ε are means over polarisations. The film is free-standing and has that mean ε, and the sunlight is AM1.5G. The sphere is far smaller than the wavelength, and a value for a range is a mean over photon energy.", "The lowest plasmon is taken as the first energy at which ε₁ rises through zero with an ε₂ under 2, or under 5 if that zero is sharp. The strongest peak of energy loss can lie far higher. Over 8 eV ε₁ often grazes zero, so the plasmon can be many eV wide, and another zero could have counted. Its energy hasn't been tested against measurement."], "structure": {"cell": {"a": 6.179, "b": 8.729, "c": 3.093}, "sites": [["Ti", "2a", 0, 0, 0], ["Ti", "4f", 0.25, 0.25, 0.5], ["Nb", "2b", 0.5, 0, 0], ["C", "4h", 0.2463, 0, 0.5], ["C", "4i", 0, 0.2484, 0]], "relaxed_in": "r²SCAN", "starting_structure": "a calculated one from the Alexandria database"}, "values": {"unscreened_plasma_energy_of_free_electrons_eV": 5.17, "polarisation_of_plasmon_and_onset": "none, as they are those of the mean ε", "lowest_plasmon_eV": 12.36, "interband_onset_eV": null, "reflectance_percent": {"450 nm": 46, "550 nm": 45, "633 nm": 43, "650 nm": 42}, "permittivity_at_633_nm": {"ε1": 13, "ε2": 14}, "interband_ε2": {"0.5 eV": 8.5, "0.75 eV": 7.0, "1 eV": 7.7, "1.25 eV": 7.9, "1.5 eV": 8.6, "2 eV": 14, "3 eV": 23, "5 eV": 11}, "colour_CIELAB": {"L*": 73, "a*": 0, "b*": -2, "C*": 2}, "sunlight_absorbed_by_an_opaque_piece_percent": 51, "daylight_through_a_10_nm_film_percent": 26, "width_of_hyperbolic_range_eV": 0.0, "absorption_of_a_small_sphere_in_water_um2_per_um3": {"400 to 700 nm": 8.6, "700 to 1350 nm": 8.4}, "mean_interband_ε2_from_800_to_2500_nm": 7.7}, "ground_state": {"method": "r²SCAN", "program": "dft", "energy_above_hull_meV_per_atom": 1, "magnetic_order": "none"}, "notes_on_the_results": {"notes": ["The free electrons' plasma energy is 5.17 eV (5.2 along a, 5.2 along b and 5.1 along c). The mean ε₁ first rises through zero at 1.18 eV, but with an ε₂ of 9.5 that is too damped to count as a plasmon. The lowest zero that is sharp, or has little loss, is the plasmon at 12.36 eV.", "Up to 8 eV, the mean ε₂ of the transitions between bands has local peaks of 25 at 3.0 eV and 10 at 7.4 eV. It is already over 1 at 0.3 eV, the lowest energy that is looked at, so no onset is given. A clear window, in which it stays under 1 just above the plasmon, is looked for only where the plasmon lies under 5 eV.", "Between 0.5 and 5 eV, a small sphere of it in water absorbs with its most prominent peak at 1.13 eV, where its cross-section for each volume is 12 μm² per μm³ and ε is −2.2 + 9.7i for the polarisation that absorbs most. By 5 eV that cross-section has risen further, to 40. The sphere's plasmon needs ε₁ near −3.5 and a small ε₂.", "From 7.10 eV to 7.36 eV, ε₁ is negative for one polarisation and positive for another, and that is the widest of several such stretches. But to count as hyperbolic it has to be larger in size than ε₂ in both, and no such range is 0.05 eV wide. Within that stretch it comes nearest at 7.15 eV, where ε is 0.30 + 7.2i along a, −0.28 + 7.8i along b and −0.32 + 7.6i along c."]}, "run_times": {"this_property": ["r²SCAN single point with independent-particle optics (8 atoms, 704 k-points, 49 empty bands): 23 min on 4 vCPUs (AMD EPYC)."]}}